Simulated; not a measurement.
{"formula": "Sr3Fe2O5Br2", "space_group": "I4/mmm", "property": "Bader charges", "method": {"name": "r²SCAN+U+rVV10 (U = 2.5 eV on Fe), with Bader's analysis of the density", "program": "our DFT code", "known_error": "In our tests on over 100 crystals, our DFT code's and VASP's mean charges of an element differed by 0.01 e in the median, and by about 0.3 e at most, in perchlorates, where our DFT code's match a calculation with all the electrons."}, "notes": ["Sites are numbered by element in the order of the structure's list, and are given only where an element's atoms differ by 0.05 e or more.", "A Bader charge is not an oxidation state: in a salt it's usually smaller, and in an alloy it also counts how the atoms share the space.", "Our own script averages the atoms' charges, and gives any maximum of the density on a bond between two like atoms of a non-metal or metalloid to those atoms.", "The remaining notes are on the crystal's structure and ground state.", "In our tests on oxides, the gap in r²SCAN with a U missed measured ones by 0.5 eV on average, and was about as often too wide as too narrow.", "r²SCAN+U+rVV10 can choose the wrong magnetic order, or give one to a crystal that really has none."], "structure": {"cell": {"a": 3.956, "c": 25.349}, "sites": [["Sr", "2a", 0, 0, 0], ["Sr", "4e", 0, 0, 0.1457], ["Fe", "4e", 0, 0, 0.4261], ["O", "2b", 0, 0, 0.5], ["O", "8g", 0, 0.5, 0.0836], ["Br", "4e", 0, 0, 0.3]], "relaxed_in": "r²SCAN+U+rVV10 (U = 2.5 eV on Fe)", "starting_structure": "a measured one from the Crystallography Open Database"}, "values": {"mean_charges_e": {"Sr": 1.59, "Fe": 1.82, "O": -1.37, "Br": -0.78}, "charges_of_unlike_sites_e": {"Sr1": 1.63, "Sr2": 1.57, "O1": -1.32, "O2": -1.38}, "mean_basin_volumes_Å3": {"Sr": 16.5, "Fe": 8.1, "O": 13.2, "Br": 33.4}}, "ground_state": {"method": "r²SCAN+U+rVV10", "program": "our DFT code", "energy_above_hull_meV_per_atom": 0, "magnetic_order": "antiferromagnetic"}, "run_times": {"this_property": ["Our DFT code, r²SCAN+U+rVV10 single point with Bader charges (24 atoms, 100 k-points, spin-polarised): 28 s on 16 vCPUs (AMD EPYC)."]}}